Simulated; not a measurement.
{"formula": "K3NaAg2H6", "space_group": "P-3m1", "property": "orbital make-up of the electronic states", "method": {"name": "r²SCAN, with Löwdin's projections of the states", "program": "our DFT code", "known_error": "In our tests on 61 crystals, our DFT code and VASP agreed within 0.05 eV on a centre and 1 point on a share nine times in ten, but another choice of orbitals often changes a share by 10 to 60% of itself, and typically moves a centre by 0.1 eV, or by 0.3 for an early metal's d and 0.7 for a metal's p."}, "notes": ["Our DFT code projects the states on free atoms' orbitals, made orthogonal by Löwdin's method, and our own script averages over energy, so counts and shares are approximate.", "A shell's centre is the mean energy of the middle 80% of its filled states, over all its element's atoms, and its marks are the means around their 10% and 90% points. Its count includes its share of the bonds, so a formally empty shell has one too.", "Energies are from the valence-band top, and states are counted down to −12 eV, or −17 for K 3p. A shell may have gaps between its marks, so its centre is a mean and needn't be a level. Weight in a distant band can pull a mark far out, and the centre too.", "The shares of the highest filled and the lowest empty state are means over any states that are degenerate with them. Those within 0.3 eV can differ, since a flatter band nearby can outweigh that state.", "The remaining notes are on the crystal's structure and ground state.", "The gap in r²SCAN is typically 20 to 30% too narrow, by our tests."], "caution": "Some of these results are doubtful; see the notes after them.", "structure": {"cell": {"a": 6.131, "c": 7.074}, "sites": [["K", "1a", 0, 0, 0], ["K", "2d", "1/3", "2/3", 0.2861], ["Na", "1b", 0, 0, 0.5], ["Ag", "2d", "1/3", "2/3", 0.7347], ["H", "6i", 0.1676, 0.8324, 0.7234]], "relaxed_in": "r²SCAN", "starting_structure": "a calculated one from the Alexandria database"}, "values": {"filled_shells": {"K 3p": {"electrons_per_atom": 6.0, "centre_eV": -13.54, "lower_mark_eV": -13.8, "upper_mark_eV": -13.2}, "Ag 4d": {"electrons_per_atom": 9.8, "centre_eV": -3.31, "lower_mark_eV": -4.2, "upper_mark_eV": -1.5}, "H 1s": {"electrons_per_atom": 1.5, "centre_eV": -2.04, "lower_mark_eV": -4.4, "upper_mark_eV": -0.2}}, "shares_within_0.3_eV_of_the_valence_band_top_percent": {"H 1s": 68, "Ag 4d": 23, "the rest": 8}, "shares_within_0.3_eV_of_the_conduction_band_bottom_percent": {"H 1s": 6, "Ag 4d": 1, "the rest": 94}, "shares_of_the_highest_filled_state_percent": {"H 1s": 71, "Ag 4d": 23, "the rest": 6}, "shares_of_the_lowest_empty_state_percent": {"H 1s": 3, "the rest": 97}}, "ground_state": {"method": "r²SCAN", "program": "our DFT code", "energy_above_hull_meV_per_atom": 47, "magnetic_order": "none"}, "notes_on_the_results": {"notes": ["The highest energy at which K 3p holds most of the states is −13.17 eV, and the next band begins 8.25 eV above that.", "The rest of the states lies in shells that aren't named, such as most elements' outer s, or in no orbital, as between the atoms. At the conduction-band bottom it is so large that the named shells are a poor description. Most metals' empty p shells aren't projected on, so their neighbours' counts and shares take in part of that weight."]}, "run_times": {"this_property": ["Our DFT code, r²SCAN single point with density of states (12 atoms, 100 k-points, 968-point k-mesh for the density of states): 13 s on 16 vCPUs (Intel Xeon)."]}}